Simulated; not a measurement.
{"formula": "CrRh4Al3", "space_group": "Pmmm", "property": "magnetic ground state among collinear orders", "method": {"name": "r²SCAN", "program": "dft", "known_error": "On metals of V to Ni other than oxides and halides in our tests, it told rightly whether a magnet has a net moment or is an antiferromagnet in 82 of 96, made strong magnets' net moments 14% too large on average, and gave moments to 13 of 22 that have no magnetic order. Its competing phases and elements may have used any of our builds. Put on one zero, their energies agreed within 0.13 meV per atom in nine of ten, but about one magnetic run in fifty ended in another state."}, "notes": ["The moments are spins alone, and a site's is that within a sphere whose radius is about 0.4 of its atom's shortest bond.", "r²SCAN puts the magnetic metals Cr, Fe and Co too low in energy beside many of their compounds, so one that has been made can seem unstable, most of all where that element is among its competing phases.", "Plain r²SCAN's moments in the antiferromagnetic metals that we tested were about right where the measured ones are large, but 1 to 2 μB too high where those are about 2 μB or less. Plain r²SCAN also gives moments, small or large, to many metals that have no magnetic order."], "caution": "Some of these results are doubtful; see the notes after them.", "structure": {"cell": {"a": 2.987, "b": 4.234, "c": 8.468}, "sites": [["Cr", "1a", 0, 0, 0], ["Rh", "1f", 0.5, 0.5, 0], ["Rh", "1h", 0.5, 0.5, 0.5], ["Rh", "2s", 0.5, 0, 0.2555], ["Al", "1c", 0, 0, 0.5], ["Al", "2r", 0, 0.5, 0.2478]], "relaxed_in": "r²SCAN", "starting_structure": "a calculated one from the Alexandria database"}, "values": {"magnetic_order": "antiferromagnetic", "kind_of_order_is_decided_in_this_method": true, "net_moment_μB_per_formula_unit": 0.0, "site_moments_μB": {"Cr": [3.06, -3.06]}, "list_of_orders": [{"order": "the ground state's order (spins opposed in all of the Cr–Cr pairs at 2.99 Å, all at 4.23 Å and none at 8.45 Å)", "energy_meV_per_magnetic_atom": -59}, {"order": "spins opposed in all of the Cr–Cr pairs at 2.99 Å, all at 4.23 Å and all at 8.45 Å", "energy_meV_per_magnetic_atom": -54}, {"order": "spins opposed in half of the Cr–Cr pairs at 2.99 Å, all at 4.23 Å and none at 8.45 Å", "energy_meV_per_magnetic_atom": -13.2}, {"order": "spins opposed in none of the Cr–Cr pairs at 2.99 Å, none at 4.23 Å and all at 8.45 Å", "energy_meV_per_magnetic_atom": -12.4}, {"order": "parallel spins", "energy_meV_per_magnetic_atom": 0}]}, "ground_state": {"method": "r²SCAN", "program": "dft", "energy_above_hull_meV_per_atom": 4}, "notes_on_the_results": {"notes": ["By their coarse meshes of k-points, the list's energies can be several meV off.", "Spins are opposed in all of the Cr–Cr pairs at 2.99 Å and in all at 4.23 Å. The spins form alternating (110) layers, 2.4 Å apart.", "This is the lowest state found from ten collinear starts. The list's distances and energies, per Cr, are from rougher runs with fewer k-points, on the structure relaxed from parallel spins. With the two compared states relaxed and with the full k-points, this state lies 60 meV per Cr below parallel spins. The list leaves out further states, from +15.8 up."]}}